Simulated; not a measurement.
{"material": "amorphous Ba₂Sc₂O₅ on GaN", "family": "amorphous insulators on GaN and silicon carbide", "design": {"channel": "GaN", "host": "Ba", "guest": "Sc", "share": 0.5, "nitrogen": 0}, "what": "one cell of amorphous Ba₂Sc₂O₅", "formula": "Ba22Sc22O55", "method": "Quenched from the melt with the learned potential PET-MAD, which also gave the vibrations, and relaxed with its cell in r²SCAN (our DFT code). The gap with vibrations is from one snapshot, so its difference from the gap at rest is noisy. A gap is at Γ. It passes over one filled level for every 20 anions, and up to as many empty ones that are spread over fewer than ten atoms. Our DFT code is version 0.2.0, and VASP is version 6.6.1, in our patched build r10. PET-MAD gives forces in two ways, as the gradient of its energy and by a quicker direct prediction, which needn't agree with it. This cell was quenched with the gradient, and the glasses in the method's own check against measurements with the direct forces. The optical permittivity is from r²SCAN in VASP.", "check_against_measurements": {"summary": "Barriers for holes were compared with 18 photoemission values from three groups, mostly of simple oxides on GaN. A change of insulator within one group's values was 0.63 eV off, against 1.03 eV for predicting no change, but among the metal oxides alone it was hardly better than predicting no change. Barriers for electrons failed the same check (1.6 eV off, no better than no change), and oxynitrides, the interface's own dipole and the other properties are unchecked.", "properties": {"barrier for holes": {"bar": "missed, with an error in a change of 0.63 eV, where 0.5 was allowed and predicting no change gives 1.03", "least_change_taken_as_resolved": "0.65 eV"}}, "failed": {"barrier for electrons": "an error in a change of 1.63 eV, against a bar of 0.50 and 1.60 for predicting no change"}}, "known_limit": "Against 12 measured cases on GaN and SiC, ten of this method's conduction edges were within about 0.8 eV, as often high as low. MgO's was about 3 eV too low, and that of an oxide of Al and Ti 1.5 eV too high. So a change in the barrier for electrons between insulators was no better than predicting none.", "caveats": ["By our own rule, a cell is partly crystallised if its cations' strongest Bragg peak is over half a perfect crystal's. Glassy ones have 0.15 to 0.4 of it, and some lie between.", "The hybrid's gaps of these glasses can miss those of real films by about 2 eV either way. Silica's is 9.9 eV against a measured 8.9 (Afanas'ev and Stesmans, 2000), and MgO's barriers on GaN are 2.3 eV for holes and 0.1 for electrons, against a measured 1.2 and 2.8 (Supardan and colleagues, 2019)."], "quench_ps": 13.8, "partly_crystallised": false, "density_g_cm3": 4.665, "optical_permittivity_zz": 3.747, "gap_ev": {"r2scan": 3.544, "hse06": 4.47, "dielectric_dependent_pbe0": 5.346, "dielectric_dependent_pbe0_with_vibrations": 5.127}, "cations": {"Ba": {"anions_around": 5.909, "median_bond_angstrom": 2.743}, "Sc": {"anions_around": 5.091, "median_bond_angstrom": 2.067}}, "largest_force_left_ev_angstrom": 0.175, "structure_from_learned_potential": {"lattice_angstrom": [[12.327, 0.0, 0.0], [0.0, 12.327, 0.0], [0.0, 0.0, 12.327]], "sites_fractional": [["O", 0.9127, 0.6497, 0.114], ["Sc", 0.1764, 0.1055, 0.8509], ["O", 0.5745, 0.7431, 0.8296], ["O", 0.826, 0.4773, 0.9921], ["Ba", 0.3912, 0.5855, 0.6628], ["Sc", 0.6329, 0.86, 0.6179], ["O", 0.0316, 0.0433, 0.1285], ["Ba", 0.9291, 0.1787, 0.9991], ["O", 0.6462, 0.6417, 0.0142], ["O", 0.6868, 0.4173, 0.4541], ["Ba", 0.6882, 0.1398, 0.413], ["O", 0.7791, 0.1952, 0.6026], ["Sc", 0.0518, 0.6547, 0.8065], ["O", 0.7892, 0.826, 0.9896], ["O", 0.2701, 0.0616, 0.9757], ["Ba", 0.3668, 0.283, 0.9474], ["Ba", 0.0899, 0.338, 0.7615], ["Ba", 0.042, 0.4907, 0.0619], ["O", 0.4107, 0.5543, 0.8894], ["Ba", 0.9325, 0.4196, 0.4962], ["O", 0.7863, 0.8502, 0.6739], ["O", 0.3297, 0.8074, 0.8616], ["Sc", 0.8538, 0.1751, 0.7384], ["Ba", 0.7907, 0.4932, 0.2189], ["O", 0.4557, 0.8028, 0.6367], ["O", 0.369, 0.856, 0.3767], ["O", 0.5189, 0.2703, 0.3444], ["O", 0.5373, 0.2068, 0.842], ["O", 0.8554, 0.6597, 0.8359], ["Sc", 0.4691, 0.8589, 0.794], ["Sc", 0.7064, 0.5818, 0.463], ["O", 0.3147, 0.2256, 0.1616], ["Ba", 0.5752, 0.8178, 0.3417], ["O", 0.5527, 0.9834, 0.712], ["O", 0.5456, 0.945, 0.9267], ["O", 0.8046, 0.5179, 0.6509], ["Sc", 0.4364, 0.3169, 0.213], ["O", 0.0058, 0.5006, 0.835], ["O", 0.8087, 0.9229, 0.2599], ["Sc", 0.0072, 0.6229, 0.3325], ["Ba", 0.0947, 0.0949, 0.5623], ["Ba", 0.3837, 0.91, 0.0718], ["Ba", 0.6507, 0.357, 0.6532], ["O", 0.5828, 0.5855, 0.3537], ["O", 0.1129, 0.6981, 0.2323], ["O", 0.5196, 0.3765, 0.0898], ["Sc", 0.5689, 0.5887, 0.8805], ["O", 0.2407, 0.0013, 0.7415], ["Ba", 0.8592, 0.854, 0.4576], ["Sc", 0.6089, 0.0665, 0.8372], ["O", 0.6506, 0.9401, 0.4869], ["O", 0.9731, 0.4671, 0.2677], ["O", 0.1882, 0.8515, 0.5796], ["Sc", 0.8129, 0.6525, 0.9951], ["O", 0.0984, 0.5513, 0.4525], ["O", 0.121, 0.2221, 0.9814], ["O", 0.7671, 0.0977, 0.8562], ["Sc", 0.3367, 0.816, 0.5265], ["Ba", 0.146, 0.9, 0.3424], ["O", 0.9785, 0.0307, 0.3899], ["O", 0.2595, 0.2247, 0.784], ["O", 0.1406, 0.639, 0.9589], ["Ba", 0.3888, 0.0759, 0.3311], ["O", 0.2786, 0.1511, 0.4886], ["O", 0.8541, 0.3168, 0.8082], ["Sc", 0.1167, 0.6854, 0.5533], ["O", 0.3493, 0.6982, 0.0879], ["Ba", 0.8885, 0.9113, 0.8299], ["Sc", 0.6338, 0.8118, 0.9842], ["O", 0.0328, 0.757, 0.4324], ["Sc", 0.5241, 0.4258, 0.4084], ["O", 0.2917, 0.6662, 0.5068], ["O", 0.2519, 0.9995, 0.1985], ["Sc", 0.8438, 0.4812, 0.8209], ["Sc", 0.2979, 0.6645, 0.9421], ["O", 0.7964, 0.1233, 0.1631], ["Ba", 0.6764, 0.3173, 0.9689], ["O", 0.9795, 0.6869, 0.6507], ["Sc", 0.2018, 0.8433, 0.7518], ["O", 0.5848, 0.0292, 0.2684], ["O", 0.0721, 0.8245, 0.8426], ["O", 0.0785, 0.3008, 0.5637], ["O", 0.1922, 0.6657, 0.7213], ["O", 0.6807, 0.7053, 0.5623], ["Ba", 0.5052, 0.5811, 0.1514], ["Ba", 0.0484, 0.8029, 0.072], ["Sc", 0.9172, 0.042, 0.2427], ["Ba", 0.2858, 0.6367, 0.3049], ["O", 0.6556, 0.47, 0.828], ["Ba", 0.2445, 0.3545, 0.4565], ["Sc", 0.8205, 0.6811, 0.6749], ["O", 0.4505, 0.4186, 0.5485], ["O", 0.8379, 0.6212, 0.3827], ["O", 0.5924, 0.849, 0.1326], ["Sc", 0.6927, 0.9853, 0.1685], ["Ba", 0.3871, 0.1291, 0.6605], ["O", 0.0083, 0.1182, 0.7797], ["Sc", 0.1939, 0.1175, 0.1054], ["O", 0.3924, 0.4489, 0.2934]]}, "structure_after_r2scan": {"lattice_angstrom": [[11.847, -0.377, -0.072], [-0.377, 11.961, 0.608], [-0.072, 0.608, 12.327]], "sites_fractional": [["O", 0.9376, 0.639, 0.1375], ["Sc", 0.1661, 0.1261, 0.8431], ["O", 0.6205, 0.6912, 0.8058], ["O", 0.8397, 0.3825, 0.044], ["Ba", 0.4626, 0.5703, 0.6308], ["Sc", 0.6337, 0.9014, 0.5758], ["O", 0.0607, 0.0552, 0.172], ["Ba", 0.9472, 0.2046, 0.9991], ["O", 0.6754, 0.6194, 0.042], ["O", 0.6891, 0.4208, 0.4398], ["Ba", 0.757, 0.1805, 0.4565], ["O", 0.7113, 0.1678, 0.6624], ["Sc", 0.0132, 0.6552, 0.8152], ["O", 0.786, 0.8411, 0.0218], ["O", 0.2169, 0.0137, 0.9677], ["Ba", 0.3721, 0.3121, 0.9148], ["Ba", 0.1147, 0.4064, 0.7514], ["Ba", 0.0864, 0.4895, 0.0953], ["O", 0.4041, 0.5232, 0.8312], ["Ba", 0.9069, 0.4629, 0.5394], ["O", 0.7762, 0.8587, 0.6686], ["O", 0.3401, 0.8128, 0.774], ["Sc", 0.8639, 0.2097, 0.7317], ["Ba", 0.7736, 0.4654, 0.2291], ["O", 0.5031, 0.7853, 0.62], ["O", 0.3686, 0.883, 0.4246], ["O", 0.5522, 0.3097, 0.2779], ["O", 0.5219, 0.1738, 0.8564], ["O", 0.842, 0.6462, 0.865], ["Sc", 0.5126, 0.8248, 0.7796], ["Sc", 0.6922, 0.6001, 0.4587], ["O", 0.3509, 0.216, 0.13], ["Ba", 0.5569, 0.8245, 0.3382], ["O", 0.5399, 0.9803, 0.6873], ["O", 0.6002, 0.9203, 0.8919], ["O", 0.7096, 0.5615, 0.6226], ["Sc", 0.422, 0.3529, 0.1854], ["O", 0.0076, 0.5026, 0.9004], ["O", 0.8046, 0.9022, 0.2579], ["Sc", 0.003, 0.6236, 0.3007], ["Ba", 0.0577, 0.0788, 0.5789], ["Ba", 0.4312, 0.9793, 0.0166], ["Ba", 0.6323, 0.3567, 0.6933], ["O", 0.53, 0.5868, 0.3949], ["O", 0.1593, 0.6567, 0.2228], ["O", 0.4684, 0.4596, 0.0583], ["Sc", 0.5571, 0.5524, 0.9224], ["O", 0.2098, 0.0248, 0.7302], ["Ba", 0.8876, 0.8238, 0.4646], ["Sc", 0.6264, 0.0761, 0.7965], ["O", 0.623, 0.0067, 0.4447], ["O", 0.9977, 0.4575, 0.312], ["O", 0.1657, 0.8491, 0.5999], ["Sc", 0.8311, 0.6844, 0.0237], ["O", 0.1272, 0.5002, 0.5523], ["O", 0.1607, 0.23, 0.9746], ["O", 0.7741, 0.1239, 0.8749], ["Sc", 0.3446, 0.8292, 0.5779], ["Ba", 0.1773, 0.9446, 0.3617], ["O", 0.9323, 0.0514, 0.4069], ["O", 0.2532, 0.2531, 0.7544], ["O", 0.2298, 0.6436, 0.9988], ["Ba", 0.4548, 0.088, 0.3042], ["O", 0.2268, 0.1428, 0.4628], ["O", 0.8626, 0.3641, 0.7732], ["Sc", 0.1211, 0.6676, 0.5842], ["O", 0.462, 0.7116, 0.9444], ["Ba", 0.8678, 0.9334, 0.84], ["Sc", 0.6173, 0.7779, 0.994], ["O", 0.0707, 0.7152, 0.4245], ["Sc", 0.5197, 0.413, 0.4026], ["O", 0.2967, 0.6756, 0.5643], ["O", 0.291, 0.9771, 0.1861], ["Sc", 0.834, 0.46, 0.8954], ["Sc", 0.3092, 0.652, 0.8617], ["O", 0.8119, 0.1052, 0.1375], ["Ba", 0.6546, 0.2366, 0.0327], ["O", 0.9532, 0.6606, 0.6594], ["Sc", 0.1826, 0.8652, 0.7591], ["O", 0.5808, 0.0503, 0.1466], ["O", 0.0495, 0.8132, 0.8618], ["O", 0.9362, 0.2505, 0.5825], ["O", 0.1697, 0.6414, 0.7571], ["O", 0.6854, 0.7628, 0.4891], ["Ba", 0.396, 0.6376, 0.1332], ["Ba", 0.127, 0.8185, 0.0708], ["Sc", 0.9124, 0.0363, 0.2508], ["Ba", 0.2845, 0.6189, 0.3822], ["O", 0.6552, 0.4371, 0.8798], ["Ba", 0.1669, 0.3388, 0.4161], ["Sc", 0.7608, 0.6873, 0.7114], ["O", 0.4602, 0.3611, 0.5463], ["O", 0.8377, 0.6218, 0.3739], ["O", 0.5656, 0.8231, 0.129], ["Sc", 0.7136, 0.956, 0.1309], ["Ba", 0.3742, 0.1524, 0.6266], ["O", 0.0014, 0.1279, 0.7982], ["Sc", 0.2109, 0.1044, 0.0986], ["O", 0.35, 0.4324, 0.2969]]}, "run_times": ["r²SCAN and HSE06 on the channel's crystal in our DFT code (4 atoms): 11 s on 16 vCPUs (Intel Xeon).", "melt and quench of the insulator on the channel with PET-MAD, 10 runs (276 atoms): 1,016 to 2,863 s each on 16 vCPUs (AMD EPYC, Intel Xeon).", "r²SCAN relaxation of the stack in our DFT code, 10 runs (366 atoms): 542 to 1,693 s each on 16 vCPUs (Intel Xeon).", "melt, quench and vibrations of the glass with PET-MAD, on its energy's gradient, 6 runs (99 atoms): 3,218 to 3,469 s each on 4 vCPUs (AMD EPYC).", "r²SCAN relaxation of the glass in our DFT code, 6 runs (99 atoms): 123 to 470 s each on 16 vCPUs (AMD EPYC, Intel Xeon).", "levels of the glass in our DFT code, once with HSE06 and twice with dielectric-dependent PBE0, 6 runs (99 atoms): 305 to 366 s each on 16 vCPUs (AMD EPYC)."]}